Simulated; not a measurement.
{"formula": "Y2Se", "space_group": "Cmcm", "property": "optical response and colour of a metal", "method": {"name": "r²SCAN+rVV10", "program": "dft", "known_error": "In our tests on 21 metals, its reflectance near 633 nm missed the measured one by 4 percentage points in the median, but by 19 to 28 in copper, TiN and AuAl₂, and in an earlier test by 38 in VN."}, "notes": ["The spectrum is that of independent particles, without local fields or spin–orbit coupling. The free electrons' damping isn't calculated, but taken as 0.1 eV. The transitions between bands are smeared by 0.1 eV, and their lifetimes, which would smooth peaks and dips, are left out.", "A reflectance is a flat surface's at normal incidence, and the colour is that of its mirror reflection in daylight. They and ε are means over polarisations. The film is free-standing and has that mean ε, and the sunlight is AM1.5G. The sphere is far smaller than the wavelength, and a value for a range is a mean over photon energy.", "The lowest plasmon is taken as the first energy at which ε₁ rises through zero with an ε₂ under 2, or under 5 if that zero is sharp. The strongest peak of energy loss can lie far higher. Over 8 eV ε₁ often grazes zero, so the plasmon can be many eV wide, and another zero could have counted. Its energy hasn't been tested against measurement."], "values": {"unscreened_plasma_energy_of_free_electrons_eV": 2.61, "least_unscreened_plasma_energy_over_polarisations_eV": 2.16, "polarisation_of_plasmon_and_onset": "along b", "lowest_plasmon_eV": 13.18, "interband_onset_eV": null, "reflectance_percent": {"450 nm": 32, "550 nm": 38, "633 nm": 39, "650 nm": 40}, "permittivity_at_633_nm": {"ε1": 2.6, "ε2": 11}, "interband_ε2": {"0.5 eV": 22, "0.75 eV": 15, "1 eV": 15, "1.25 eV": 11, "1.5 eV": 12, "2 eV": 10, "3 eV": 6.8, "5 eV": 6.3}, "colour_CIELAB": {"L*": 68, "a*": -2, "b*": 7, "C*": 7}, "sunlight_absorbed_by_an_opaque_piece_percent": 59, "daylight_through_a_10_nm_film_percent": 42, "width_of_hyperbolic_range_eV": 0.0, "absorption_of_a_small_sphere_in_water_um2_per_um3": {"400 to 700 nm": 21, "700 to 1350 nm": 8.4}, "mean_interband_ε2_from_800_to_2500_nm": 14}, "structure": {"cell": {"a": 3.864, "b": 14.848, "c": 5.774}, "sites": [["Y", "4c", 0, 0.0543, 0.25], ["Y", "4c", 0, 0.3394, 0.25], ["Se", "4c", 0, 0.6957, 0.25]], "relaxed_in": "r²SCAN+rVV10", "starting_structure": "a calculated one from the Alexandria database"}, "ground_state": {"method": "r²SCAN+rVV10", "program": "dft", "energy_above_hull_meV_per_atom": 13, "magnetic_order": "none"}, "notes_on_the_results": {"notes": ["The free electrons' plasma energy is 2.61 eV (2.7 along a, 2.9 along b and 2.2 along c). The plasmon is given for light polarised along b, where the crystal conducts best. That polarisation's ε₁ first rises through zero at 0.80 eV, but with an ε₂ of 19 that is too damped to count as a plasmon. The lowest zero that is sharp, or has little loss, is the plasmon at 13.18 eV.", "Up to 8 eV, the mean ε₂ of the transitions between bands has a local peak of 6.8 at 4.3 eV. For light polarised along b, the ε₂ of the transitions between bands is already over 1 at 0.3 eV, the lowest energy that is looked at, so no onset is given. A clear window, in which it stays under 1 just above the plasmon, is looked for only where the plasmon lies under 5 eV.", "The absorption of a small sphere of it in water has no strong, clear peak between 0.5 and 5 eV, but rises to 47 μm² per μm³ by 5 eV. The sphere's plasmon needs ε₁ near −3.5 and a small ε₂.", "From 7.05 eV to 7.91 eV, ε₁ is negative for one polarisation and positive for another, and that is the widest of several such stretches. But to count as hyperbolic it has to be larger in size than ε₂ in both, and no such range is 0.05 eV wide. Within that stretch it comes nearest at 7.35 eV, where ε is 0.36 + 5.2i along a, 1.3 + 5.8i along b and −1.3 + 6.0i along c."]}, "run_times": {"this_property": ["r²SCAN+rVV10 single point with independent-particle optics (6 atoms, 360 k-points, 180-point k-mesh for the optics, 105 bands, k·p interpolation between the k-points): 67 s on 4 vCPUs (AMD EPYC)."]}}